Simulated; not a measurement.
{"series": "The ions of AlFₙ(OH), in the gas", "what_changes": "the number of F ligands, n", "about": "These values are gathered from the members' own records, and the series may have further members that aren't given here. A pair of members is compared in the methods that have both. The methods disagree on it if two put it in opposite orders, each by more than any stated margin, and it's otherwise too close to tell if one is within that margin. Signs are counted likewise. A percentage is null where the mean size is within the margin. Agreement between methods doesn't show that they're right.", "quantities": [{"quantity": "the vertical ionisation energy, in eV", "methods_and_checks": ["Single points in PySCF, in a triple-zeta basis with diffuse functions (quadruple zeta for CCSD(T)), on ωB97X-D3(BJ) structures, with a shared spin–orbit shift and, unless the value is vertical, zero-point energy. A member may never have been made. The check that follows covers only the members that are marked as within it. On 58 measured vertical ionisation energies of main-group molecules (all closed-shell, and mostly halides, hydrides and organics), ωB97M-V is off by a mean of 0.14 eV (1.3%), which passes the limit of 3% that was set beforehand, as do its trends."], "members": [{"member": "Al(OH)", "ωB97M-V": 9.16, "PBE0-D3(BJ)": 9.0, "r²SCAN-D4": 8.82, "B2GP-PLYP-D3(BJ)": 8.96, "CCSD(T)": 9.07}, {"member": "AlF(OH)", "ωB97M-V": 8.74, "PBE0-D3(BJ)": 8.96, "r²SCAN-D4": 8.93, "B2GP-PLYP-D3(BJ)": 8.84, "CCSD(T)": 8.79}], "agreement": {"margin": 0.05, "all methods": {"on_each_member's_sign": {"agree": 2, "disagree": 0}, "on_each_pair's_order": {"agree": 0, "disagree": 1}}, "PBE0-D3(BJ) against ωB97M-V": {"on_each_member's_sign": {"agree": 2, "disagree": 0}, "on_each_pair's_order": {"agree": 0, "disagree": 0, "too_close_to_tell": 1}, "mean_difference": 0.03, "mean_absolute_difference_as_percent_of_the_mean_size": 2.1, "mean_absolute_difference_in_changes_between_members_as_percent_of_their_mean_size": 90.5}, "r²SCAN-D4 against ωB97M-V": {"on_each_member's_sign": {"agree": 2, "disagree": 0}, "on_each_pair's_order": {"agree": 0, "disagree": 1}, "mean_difference": -0.075, "mean_absolute_difference_as_percent_of_the_mean_size": 3.0, "mean_absolute_difference_in_changes_between_members_as_percent_of_their_mean_size": 126.2}, "B2GP-PLYP-D3(BJ) against ωB97M-V": {"on_each_member's_sign": {"agree": 2, "disagree": 0}, "on_each_pair's_order": {"agree": 1, "disagree": 0}, "mean_difference": -0.05, "mean_absolute_difference_as_percent_of_the_mean_size": 1.7, "mean_absolute_difference_in_changes_between_members_as_percent_of_their_mean_size": 71.4}, "CCSD(T) against ωB97M-V": {"on_each_member's_sign": {"agree": 2, "disagree": 0}, "on_each_pair's_order": {"agree": 1, "disagree": 0}, "mean_difference": -0.02, "mean_absolute_difference_as_percent_of_the_mean_size": 0.8, "mean_absolute_difference_in_changes_between_members_as_percent_of_their_mean_size": 33.3}}}, {"quantity": "the adiabatic ionisation energy, in eV", "methods_and_checks": ["Single points in PySCF, in a triple-zeta basis with diffuse functions (quadruple zeta for CCSD(T)), on ωB97X-D3(BJ) structures, with a shared spin–orbit shift and, unless the value is vertical, zero-point energy. A member may never have been made. Each ion has the lowest form that any start reached. Other isomers weren't searched for, and may lie lower. The check that follows covers only the members that are marked as within it. On 34 measured adiabatic ionisation energies of main-group molecules (mostly small hydrides, halides and alkyls, and none of Ga, In, Sn or Zn), ωB97M-V is off by a mean of 0.16 eV (1.6%), which passes the limit of 3% that was set beforehand, as do its trends."], "members": [{"member": "Al(OH)", "ωB97M-V": 9.06, "PBE0-D3(BJ)": 8.89, "r²SCAN-D4": 8.72, "B2GP-PLYP-D3(BJ)": 8.86, "CCSD(T)": 8.97}, {"member": "AlF(OH)", "ωB97M-V": 7.83, "PBE0-D3(BJ)": 8.06, "r²SCAN-D4": 8.08, "B2GP-PLYP-D3(BJ)": 7.91, "CCSD(T)": 7.91}], "agreement": {"margin": 0.05, "all methods": {"on_each_member's_sign": {"agree": 2, "disagree": 0}, "on_each_pair's_order": {"agree": 1, "disagree": 0}}, "PBE0-D3(BJ) against ωB97M-V": {"on_each_member's_sign": {"agree": 2, "disagree": 0}, "on_each_pair's_order": {"agree": 1, "disagree": 0}, "mean_difference": 0.03, "mean_absolute_difference_as_percent_of_the_mean_size": 2.4, "mean_absolute_difference_in_changes_between_members_as_percent_of_their_mean_size": 32.5}, "r²SCAN-D4 against ωB97M-V": {"on_each_member's_sign": {"agree": 2, "disagree": 0}, "on_each_pair's_order": {"agree": 1, "disagree": 0}, "mean_difference": -0.045, "mean_absolute_difference_as_percent_of_the_mean_size": 3.5, "mean_absolute_difference_in_changes_between_members_as_percent_of_their_mean_size": 48.0}, "B2GP-PLYP-D3(BJ) against ωB97M-V": {"on_each_member's_sign": {"agree": 2, "disagree": 0}, "on_each_pair's_order": {"agree": 1, "disagree": 0}, "mean_difference": -0.06, "mean_absolute_difference_as_percent_of_the_mean_size": 1.7, "mean_absolute_difference_in_changes_between_members_as_percent_of_their_mean_size": 22.8}, "CCSD(T) against ωB97M-V": {"on_each_member's_sign": {"agree": 2, "disagree": 0}, "on_each_pair's_order": {"agree": 1, "disagree": 0}, "mean_difference": -0.005, "mean_absolute_difference_as_percent_of_the_mean_size": 1.0, "mean_absolute_difference_in_changes_between_members_as_percent_of_their_mean_size": 13.8}}}, {"quantity": "the peak of the total cross section for ionisation by electrons, in Å²", "methods_and_checks": ["The binary-encounter-Bethe (BEB) model, on PySCF's Hartree–Fock orbitals with its threshold moved to DFT's ionisation energy, or on G₀W₀'s levels from ωB97X-D3(BJ). Both have core potentials beyond Ne. On 13 measured peak cross sections of main-group molecules (etchants, CO2 and halides of Si, Ga, Ge and Sn), BEB on Hartree–Fock's levels is off by a mean of 1.54 Å² (20.6%), and it misses the limits that were set beforehand (20% in values, 50% in their differences, and 85% of those with the right sign). On those 13, BEB on G₀W₀'s levels is off by 22.7%, and misses the limits too. On 7 more (alcohols, oxides of nitrogen and C2H2), which are too few to judge, the two are off by 12.5% and 20.6%, or 16.1% and 19.5% with a rough value for SiMe4."], "members": [{"member": "Al(OH)", "BEB on Hartree–Fock's levels": 5.1, "BEB on G₀W₀'s levels": 5.59}, {"member": "AlF(OH)", "BEB on Hartree–Fock's levels": 5.28, "BEB on G₀W₀'s levels": 5.93}], "agreement": {"BEB on G₀W₀'s levels against BEB on Hartree–Fock's levels": {"on_each_member's_sign": {"agree": 2, "disagree": 0}, "on_each_pair's_order": {"agree": 1, "disagree": 0}, "mean_difference": 0.57, "mean_absolute_difference_as_percent_of_the_mean_size": 11.0, "mean_absolute_difference_in_changes_between_members_as_percent_of_their_mean_size": 88.9}}}, {"quantity": "the mean static electronic polarisability, in Å³", "methods_and_checks": ["ωB97M-V without its VV10 term, in PySCF, with all electrons in x2c-TZVPPall and diffuse functions. The polarisability is the electronic part alone, from the dipole in small static fields. The check that follows covers only the members that are marked as within it. On 16 measured polarisabilities (of hydrides, halides, three metallocenes and OsO4), ωB97M-V is off by a mean of 0.31 Å³ (3.6%), which passes the limit of 6% that was set beforehand, as do its trends."], "members": [{"member": "Al(OH)", "ωB97M-V": 6.63}, {"member": "AlF(OH)", "ωB97M-V": 5.69}]}]}